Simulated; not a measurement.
{"formula": "ZrTi2Al4", "space_group": "I4/mmm", "property": "orbital make-up of the electronic states", "method": {"name": "r²SCAN, with Löwdin's projections of the states", "program": "our DFT code", "known_error": "In our tests on 61 crystals, our DFT code and VASP agreed within 0.05 eV on a centre and 1 point on a share nine times in ten, but another choice of orbitals often changes a share by 10 to 60% of itself, and typically moves a centre by 0.1 eV, or by 0.3 for an early metal's d and 0.7 for a metal's p."}, "notes": ["Our DFT code projects the states on free atoms' orbitals, made orthogonal by Löwdin's method, and our own script averages over energy, so counts and shares are approximate.", "A shell's centre is the mean energy of the middle 80% of its filled states, over all its element's atoms, and its marks are the means around their 10% and 90% points. Its count includes its share of the bonds, so a formally empty shell has one too.", "Energies are from the Fermi level, and states are counted down to −17 eV. A shell may have gaps between its marks, so its centre is a mean and needn't be a level. Weight in a distant band can pull a mark far out, and the centre too.", "Densities of states are of both spins, and are converged to about 5%, except beside narrow peaks and in dips. Those at the Fermi level are averaged over about 0.1 eV, so beside a steep edge they take in its tail.", "The rest of the states lies in shells that aren't named, such as most elements' outer s, or in no orbital, as between the atoms. Most metals' empty p shells aren't projected on, so their neighbours' counts and shares take in part of that weight."], "caution": "The crystal's structure or ground state is in some doubt; see the notes after the results.", "values": {"filled_shells": {"Zr 4d": {"electrons_per_atom": 3.1, "centre_eV": -1.53, "lower_mark_eV": -4.9, "upper_mark_eV": -0.3}, "Ti 3d": {"electrons_per_atom": 3.0, "centre_eV": -1.38, "lower_mark_eV": -3.8, "upper_mark_eV": -0.3}, "Al 3p": {"electrons_per_atom": 2.4, "centre_eV": -2.8, "lower_mark_eV": -6.4, "upper_mark_eV": -0.7}}, "states_at_the_fermi_level_per_eV_per_atom": 0.54, "mean_states_per_eV_per_atom_in_ranges_from_the_fermi_level": {"−1.5 to 0 eV": 0.79, "−0.3 to 0 eV": 0.67, "0 to 0.3 eV": 0.56, "0 to 1.5 eV": 0.58}, "shares_at_the_fermi_level_percent": {"Ti 3d": 52, "Zr 4d": 25, "Al 3p": 18, "the rest": 6}, "states_at_the_fermi_level_per_eV_per_atom_of_its_element": {"Zr 4d": 0.93, "Ti 3d": 0.97, "Al 3p": 0.17}}, "structure": {"cell": {"a": 6.691, "c": 5.37}, "sites": [["Zr", "2a", 0, 0, 0], ["Ti", "4d", 0, 0.5, 0.25], ["Al", "8h", 0.3049, 0.3049, 0]], "relaxed_in": "r²SCAN", "starting_structure": "a calculated one from the Alexandria database"}, "ground_state": {"method": "r²SCAN", "program": "our DFT code", "energy_above_hull_meV_per_atom": 31, "magnetic_order": "antiferromagnetic", "kind_of_order_is_decided_in_this_method": false}, "notes_on_the_results": {"notes": ["Within 1.5 eV of the Fermi level the density of states, per eV and atom and averaged over about 0.1 eV, is highest (1.01) at −0.70 eV. It stays above half of that from −2.33 to +0.42 eV, which reaches beyond those 1.5 eV. Within 1.5 eV of the Fermi level it is lowest (0.40) at +0.50 eV.", "The remaining notes are on the crystal's structure and ground state.", "The magnetic order is undecided, since the lowest states are too close to rank with confidence. DFT often gives a metal weak moments that the real one lacks, so this one's may not be real.", "In its magnetic order, a distortion strains the crystal by up to 0.5% and shifts atoms by up to 0.02 Å, which is averaged out in the structure that is given."]}, "run_times": {"this_property": ["Our DFT code, r²SCAN single point with density of states (14 atoms, 245 k-points, 1,352-point k-mesh for the density of states, spin-polarised): 43 s on 16 vCPUs (AMD EPYC)."]}}